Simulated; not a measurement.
{"formula": "MgCdZn2Se4", "space_group": "I-42m", "property": "point defect", "of": {"defect": "Zn vacancy"}, "method": {"name": "r²SCAN+rVV10 supercell at one k-point, searched from several starting structures in PBEsol, corrected for its size, and set against HSE06's band edges", "program": "VASP 6.6.1, with our DFT code for the band edges and the permittivity, and pydefect 0.10.1 for the correction", "known_error": "This sort of defect wasn't checked systematically, but donors' levels deeper than 0.1 eV were 0.4 eV from measured ones on average, and anion vacancies' 0.6 eV, and localised holes were up to 0.8 eV too deep; formation energies were 0.5 eV off for Schottky and Frenkel pairs, nearly all in halides, and a like calculation of neutral oxygen vacancies was 0.8 eV off."}, "notes": ["Charges from +4 to −2 were calculated, in a supercell of 48 atoms whose images lie 10.9 Å apart. There, at one mean-value k-point, away from Γ, VASP relaxed 39 defect structures with PBEsol, and then, with r²SCAN+rVV10, the best at each charge that the defect held. A relaxation stops, often at its first step in the second functional, once it is predicted to gain under 4 meV more in the first or 8 meV in the second, and that gain is counted. One that runs out of steps may have up to 50 meV left. The size correction (after Kumagai and Oba) uses a static permittivity of 8.7 to 8.8 by axis.", "At a charge of 0 or above, the vacancy's holes can bond the anions around it in many ways. So further starting structures brought those anions together, or moved one towards the empty site. The most promising new structures, if any, were also relaxed in r²SCAN+rVV10, and count where it finds them clearly lower. A still lower one isn't ruled out.", "The remaining notes are on the crystal's structure and ground state.", "The gap in r²SCAN+rVV10 is typically 20 to 30% too narrow, by our tests."], "caution": "Some of these results are doubtful; see the notes after them.", "structure": {"cell": {"a": 5.795, "c": 11.774}, "sites": [["Mg", "2a", 0, 0, 0], ["Cd", "2b", 0, 0, 0.5], ["Zn", "4d", 0, 0.5, 0.25], ["Se", "8i", 0.2438, 0.2438, 0.1343]], "relaxed_in": "r²SCAN+rVV10", "starting_structure": "a calculated one from the Alexandria database"}, "values": {"host_band_gap_eV": 2.43, "stable_charges": [2, 0, -1, -2], "further_charges_may_be_stable": true, "transition_levels": [{"charges": "+2/0", "above_valence_band_eV": 0.36, "below_conduction_band_eV": 2.08}, {"charges": "0/-1", "above_valence_band_eV": null, "below_conduction_band_eV": null}, {"charges": "-1/-2", "above_valence_band_eV": 1.24, "below_conduction_band_eV": 1.2, "kind": "hole localised at the defect"}], "formation_energy_with_fermi_level_at_valence_band_top_eV": {"+4": 2.65, "+3": 1.92, "+2": 1.65, "0": 2.37, "-1": 2.77, "-2": 4.01}, "formation_energy_with_fermi_level_in_mid_gap_eV": 1.56, "growth_for_these_energies": {"favours_the_defect": "most", "chemical_potentials_from_elements_at_0_K_eV": {"Zn": -1.59}, "in_equilibrium_with": ["the phases into which the crystal would decompose, in its place", "solid MgSe from the Materials Project", "solid ZnSe from the Materials Project", "solid MgSe₂ from the Materials Project"]}, "opposite_growth": {"chemical_potentials_from_elements_at_0_K_eV": {"Zn": -0.2}, "in_equilibrium_with": ["the phases into which the crystal would decompose, in its place", "elemental Cd", "solid CdSe from the Materials Project", "solid ZnSe from the Materials Project"], "adds_to_formation_energy_eV": 1.39}, "unpaired_electrons": {"+2": 0, "0": 0, "-1": 1, "-2": 0}, "capture_of_a_carrier": {"charge_before": -1, "captures": "electron", "zero_phonon_line_eV": 1.2, "relaxation_energy_eV": 0.51, "mean_phonon_energy_meV": 20, "huang_rhys_factor": 25.0, "classical_barrier_to_nonradiative_capture_eV": 0.24, "emission_peak_if_radiative_eV": 0.69, "emission_width_at_300_K_eV": 0.39}}, "ground_state": {"method": "r²SCAN+rVV10", "program": "our DFT code", "energy_above_hull_meV_per_atom": 22, "magnetic_order": "none"}, "notes_on_the_results": {"notes": ["Aligned by the mean electrostatic potential, HSE06's valence-band top lies 0.32 eV below r²SCAN+rVV10's, and its conduction-band bottom 0.21 eV above r²SCAN+rVV10's, whose gap is 1.90 eV with the supercell's settings. Unless it is said below, a deep level stays put while those edges move, so its depth changes by that edge's shift.", "The level (+2/0) takes more than one electron at once, and there the charge +1 lies at most 0.36 eV higher (which is what a free hole adds to the charge of 0), so the size of any negative U isn't known. The level (0/−1) isn't settled, since if the localised hole comes out too deep, it comes out too near the valence band. The crossing (0/−2) doesn't depend on that, and lies 0.82 eV above the valence-band top. At the level (−1/−2) the hole is localised on a single Se (one with 1 Cd, 1 Mg and 1 Zn neighbours). Its energy is taken from the orbital that it empties, in the distorted cell with that orbital filled, since r²SCAN would spread it out, and moves with the valence-band top from r²SCAN to HSE06.", "At a charge of −2, its 4 nearest Se (at first 2.46 Å away) move about 0.1 Å inwards. At a charge of 0, its 4 nearest Se (at first 2.46 Å away) move by up to 0.6 Å inwards, and two Se have formed a bond of 2.41 Å. At a charge of +2, one Se atom nearby moves 3.1 Å, into the empty site, and then has 3 Se at 2.51 to 2.62 Å. At a charge of −1 the defect has the localised hole. 67% of its orbital is on one Se. The Se's bond to Zn, of 2.38 Å, lengthens by 0.10 Å, its bond to Mg, of 2.49 Å, lengthens by 0.08 Å, and its bond to Cd, of 2.56 Å, lengthens by 0.10 Å. The Se moves 0.40 Å relative to those neighbours.", "These energies put the crystal 22 meV per atom above its competing phases of other formulas, which is within the functional's error, so it is taken as level with them, which narrows the chemical potentials' range or fixes them.", "At a charge of −1 the defect can capture an electron from the conduction-band bottom, which frees 1.20 eV. The atoms then move, by 5.5 amu^½ Å in mass-weighted distance, and give 0.51 eV to phonons, so the emission peaks at 0.69 eV. Of that relaxation, 0.14 eV is the correction for the cell's size, mostly for the ions' polarisation beyond it. The motion and its forces are only those within the cell. By the forces that set off that motion, the phonons' mean energy is 20 meV, and so the Huang–Rhys factor is 25. That makes the band 0.24 eV wide at half its height in the cold, and 0.39 eV at 300 K. The two states' parabolas cross 0.24 eV up, which is the classical barrier to capture without light. Any error in HSE06's gap passes into these energies. Stiff modes rule the phonons' mean energy, so the Huang–Rhys factor is a lower bound. In our tests in GaN, this method's emission peaks were 0.15 to 0.9 eV too low.", "These numbers aren't settled, and are only for information. Counted from the valence-band top, the runs put the level (0/−1) at 0.41 eV.", "With the Fermi level less than 0.43 eV below the conduction-band bottom its energy is below zero, so it would form until it had pushed the Fermi level back.", "The size correction reaches 2.7 eV, so the energy at a charge of +4 is less sure. At a charge of +2 it has in effect become Se on Zn's site beside a vacancy of Se. No barrier to that change was calculated, so a plain vacancy may persist, with other levels. Only the nearest neighbours are listed, so longer bonds may be left out. HSE06 often makes so wide a gap too narrow, by a few tenths of an eV or, in the widest, by over 2 eV, so levels may lie further from one edge or both than is given, and one just inside the true gap may be missed. The edges' error also passes into the formation energies of charged states, and of those with a shallow or localised carrier."]}, "run_times": {"this_property": ["Our DFT code, r²SCAN single point, 2 runs (8 atoms): 9 s (75 k-points) and 13 s (200 k-points) on 4 vCPUs (AMD EPYC).", "Our DFT code, r²SCAN single point with band energies, 2 runs (8 atoms, 75 k-points): 9 s (bands at 3 k-points) and 21 s (bands at 49 k-points) on 4 vCPUs (AMD EPYC).", "Our DFT code, HSE06 single point with band energies (8 atoms, 75 k-points, bands at 1 k-point): 51 s on 16 vCPUs (AMD EPYC).", "Our DFT code, r²SCAN single point with band energies (8 atoms, 5×5×5 k-mesh, bands at 4 k-points): 11 s on 4 vCPUs (AMD EPYC).", "Our DFT code, r²SCAN DFPT Γ-point phonons, permittivity and Born charges with their ground state (8 atoms, 75 k-points, 6×6×6 k-mesh for the density and further k-points of its own for the field's response): 40 s on 16 vCPUs (AMD EPYC).", "pydefect, finite-size charge corrections, 47 runs: 1 to 4 s each on 4 vCPUs (AMD EPYC), summing to 1.7 min.", "Its runs, timed or not, include those on the perfect crystal, and any on an element, but not those behind its hull of competing phases."]}}